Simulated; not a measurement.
{"formula": "Rb3LaU2S6", "space_group": "C2/m", "property": "orbital make-up of the electronic states", "method": {"name": "r²SCAN+rVV10, with Löwdin's projections of the states", "program": "our DFT code", "known_error": "In our tests on 61 crystals, our DFT code and VASP agreed within 0.05 eV on a centre and 1 point on a share nine times in ten, but another choice of orbitals often changes a share by 10 to 60% of itself, and typically moves a centre by 0.1 eV, or by 0.3 for an early metal's d and 0.7 for a metal's p."}, "notes": ["Our DFT code projects the states on free atoms' orbitals, made orthogonal by Löwdin's method, and our own script averages over energy, so counts and shares are approximate.", "A shell's centre is the mean energy of the middle 80% of its filled states, over all its element's atoms, and its marks are the means around their 10% and 90% points. Its count includes its share of the bonds, so a formally empty shell has one too.", "Energies are from the valence-band top, and states are counted down to −12 eV, or −17 for Rb 4p, La 5d, U 6d and S 3p. A shell may have gaps between its marks, so its centre is a mean and needn't be a level. Weight in a distant band can pull a mark far out, and the centre too.", "In reality the 5f states of U are much changed by spin–orbit coupling and by correlation, which are left out, so their figures are only a rough guide.", "The shares of the highest filled and the lowest empty state are means over any states that are degenerate with them. Those within 0.3 eV can differ, since a flatter band nearby can outweigh that state.", "The rest of the states lies in shells that aren't named, such as most elements' outer s, or in no orbital, as between the atoms. Most metals' empty p shells aren't projected on, so their neighbours' counts and shares take in part of that weight.", "The d shells of La and U are wide enough to take in part of the neighbours' states, so their weight in the filled states can be too high.", "The f shell of La is empty in the free atom, so its count is mixed in from other states, and its weight in the filled states depends much on the projection.", "These states are calculated without spin–orbit coupling, which would split Rb 4p.", "The remaining notes are on the crystal's structure and ground state.", "A partly filled 5f shell has several states in r²SCAN, and a calculation can end in one that is up to 0.1 eV per atom above the lowest, with another gap and another ranking of the magnetic orders.", "The ground state's moments on uranium are the spins alone, without the orbital moments that spin–orbit coupling brings. The real moments on uranium, and their order, may be quite different, or they may vanish.", "r²SCAN puts the filled 5f levels of uranium too high and the empty ones too low, so the real gap may be much wider than r²SCAN's.", "r²SCAN+rVV10 can choose the wrong magnetic order, or give one to a crystal that really has none."], "structure": {"cell": {"a": 7.286, "b": 12.64, "c": 7.991, "beta": 107.79}, "sites": [["Rb", "2a", 0, 0, 0], ["Rb", "4g", 0, 0.335, 0], ["La", "2d", 0, 0.5, 0.5], ["U", "4h", 0, 0.1668, 0.5], ["S", "4i", 0.2251, 0, 0.698], ["S", "8j", 0.2365, 0.3298, 0.6994]], "relaxed_in": "r²SCAN+rVV10", "starting_structure": "a calculated one from the Alexandria database"}, "values": {"filled_shells": {"Rb 4p": {"electrons_per_atom": 6.0, "centre_eV": -12.44, "lower_mark_eV": -13.0, "upper_mark_eV": -12.2}, "La 5d": {"electrons_per_atom": 1.7, "centre_eV": null, "lower_mark_eV": null, "upper_mark_eV": -2.2}, "La 4f": {"electrons_per_atom": 0.2, "centre_eV": -3.11, "lower_mark_eV": -4.2, "upper_mark_eV": -1.0}, "U 6d": {"electrons_per_atom": 2.0, "centre_eV": null, "lower_mark_eV": null, "upper_mark_eV": -3.0}, "U 5f": {"electrons_per_atom": 3.1, "centre_eV": -0.45, "lower_mark_eV": -2.6, "upper_mark_eV": -0.1}, "S 3p": {"electrons_per_atom": 4.8, "centre_eV": -3.73, "lower_mark_eV": -4.7, "upper_mark_eV": -3.0}}, "shares_within_0.3_eV_of_the_valence_band_top_percent": {"U 5f": 88, "S 3p": 4, "U 6d": 3, "La 5d": 2, "La 4f": 1, "the rest": 2}, "shares_within_0.3_eV_of_the_conduction_band_bottom_percent": {"U 6d": 39, "La 5d": 21, "U 5f": 12, "S 3p": 9, "La 4f": 1, "the rest": 17}, "shares_of_the_highest_filled_state_percent": {"U 5f": 84, "S 3p": 8, "U 6d": 4, "La 4f": 3, "the rest": 1}, "shares_of_the_lowest_empty_state_percent": {"U 6d": 45, "La 5d": 26, "S 3p": 8, "U 5f": 1, "the rest": 20}, "other_spins_edge_below_the_valence_band_top_eV": 2.79, "other_spins_edge_above_the_conduction_band_bottom_eV": 0.3, "top_and_bottom_have_opposite_spins": false}, "ground_state": {"method": "r²SCAN+rVV10", "program": "our DFT code", "energy_above_hull_meV_per_atom": 0, "magnetic_order": "ferromagnetic"}, "notes_on_the_results": {"notes": ["Part of La 5d lies far down, among the s bands, which pull its lower mark down to −12.8 eV, and can pull its centre too, which comes out at −4.80 eV, so neither is given as a value.", "Part of U 6d lies far down, among the s bands, which pull its lower mark down to −13.5 eV, and can pull its centre too, which comes out at −5.33 eV, so neither is given as a value.", "The highest energy at which Rb 4p holds most of the states is −11.91 eV, and the next band begins 6.60 eV above that."]}, "run_times": {"this_property": ["Our DFT code, r²SCAN+rVV10 single point with density of states (12 atoms, 180 k-points, 648-point k-mesh for the density of states, spin-polarised): 8.4 min on 16 vCPUs (Intel Xeon)."]}}